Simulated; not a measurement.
{"formula": "Y3Cu2Si3", "space_group": "Cmcm", "property": "electric field gradients and quadrupole couplings", "method": {"name": "r²SCAN", "program": "dft", "known_error": "In our tests on 74 crystals, 83 quadrupole couplings of various elements lay typically 10% from the measured ones, and within 25% four times in five, though small ones can be far off."}, "notes": ["The gradients are for atoms at rest. Vzz is the tensor's principal value of largest size. A coupling is the size of eQVzz/h, for the isotope's tabulated quadrupole moment Q (Stone, IAEA, INDC(NDS)-0833, 2021). A site's number counts its element's sites in the structure's order."], "caution": "Some of these results are doubtful; see the notes after them.", "structure": {"cell": {"a": 4.06, "b": 10.551, "c": 14.651}, "sites": [["Y", "4c", 0, 0.0725, 0.25], ["Y", "8f", 0, 0.3596, 0.0958], ["Cu", "8f", 0, 0.3502, 0.617], ["Si", "4c", 0, 0.7873, 0.25], ["Si", "8f", 0, 0.0807, 0.0553]], "relaxed_in": "r²SCAN", "starting_structure": "a calculated one from the Alexandria database"}, "values": {"sites": {"Y1": {"Vzz_1e21_V_per_m2": -5.16, "asymmetry": 0.12}, "Y2": {"Vzz_1e21_V_per_m2": -2.84, "asymmetry": 0.36}, "Cu": {"Vzz_1e21_V_per_m2": 4.65, "asymmetry": 0.26, "Vzz_axis": "at 86° to its shortest bond (to Si)", "isotope": "63Cu", "quadrupole_coupling_size_MHz": 24.7, "highest_NQR_line_MHz": 12.5}, "Si1": {"Vzz_1e21_V_per_m2": -1.46, "asymmetry": 0.09}, "Si2": {"Vzz_1e21_V_per_m2": 1.26, "asymmetry": 0.04}}}, "ground_state": {"method": "r²SCAN", "program": "dft", "energy_above_hull_meV_per_atom": 54, "magnetic_order": "none"}, "notes_on_the_results": {"notes": ["By Löwdin's projections, Cu's d orbitals hold 9.67 electrons, and dxy + dx²−y² − (dxz + dyz)/2 − dz² is −0.04, with z along the axis of Vzz. These counts move charge from anions to cations, so they compare only between sites with like neighbours, and to about 0.03 electron. A positive imbalance makes Vzz more positive, but uneven p orbitals, which aren't counted, often outweigh it.", "At Y1, Y2, Si1 and Si2, a coarser mesh of k-points may change the gradient by up to a quarter, or by 0.04 × 10²¹ V/m² where it is small."]}, "run_times": {"this_property": ["r²SCAN single point with electric field gradients, 2 runs (16 atoms): 12 s (288 k-points) and 20 s (648 k-points) on 16 vCPUs (AMD EPYC).", "r²SCAN single point (16 atoms, 288 k-points): 16 s on 16 vCPUs (AMD EPYC).", "Together these used 13 vCPU-minutes."]}}